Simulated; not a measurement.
{"formula": "Hf2TiNi2Pd2P4", "space_group": "Pm", "property": "plasma frequency and Fermi velocity", "method": {"name": "r²SCAN", "program": "The DFT code and BoltzTraP2 26.3.1", "known_error": "In our tests on 28 metals, its plasma frequencies missed the measured ones by 13% in the median and were mostly too high, most of all in the magnets Fe and FeSn, at 1.7 and 2.6 times the measured."}, "notes": ["BoltzTraP2 interpolated the bands from 2450 irreducible k-points. The sums over the Fermi surface are at 300 K, without spin–orbit coupling. The plasma frequency is Drude's, unscreened. All electrons are taken to have one mean free path λ, which isn't calculated. Correlations that make electrons heavier are left out."], "caution": "Some of these results are doubtful; see the notes after them.", "structure": {"cell": {"a": 6.269, "b": 3.703, "c": 7.135, "beta": 90.6}, "sites": [["Hf", "1a", 0, 0, 0], ["Hf", "1b", 0.0638, 0.5, 0.6202], ["Ti", "1a", 0.5027, 0, 0.1426], ["Ni", "1a", 0.8954, 0, 0.3671], ["Ni", "1b", 0.1572, 0.5, 0.2534], ["Pd", "1a", 0.3893, 0, 0.7334], ["Pd", "1b", 0.6813, 0.5, 0.8752], ["P", "1a", 0.2749, 0, 0.4115], ["P", "1a", 0.7793, 0, 0.6684], ["P", "1b", 0.2915, 0.5, 0.9559], ["P", "1b", 0.7809, 0.5, 0.2126]], "relaxed_in": "r²SCAN", "starting_structure": "a calculated one from the Open Quantum Materials Database"}, "values": {"plasma_frequency_eV": 0.9, "rms_fermi_velocity_1e5_m_per_s": 1.95, "resistivity_times_mean_free_path_1e-16_ohm_m2": 129, "lowest_plasma_frequency_eV": 0.69, "highest_plasma_frequency_eV": 1.02, "resistivity_times_mean_free_path_along_best_axis_1e-16_ohm_m2": 92.2, "resistivity_times_mean_free_path_along_worst_axis_1e-16_ohm_m2": 203}, "ground_state": {"method": "r²SCAN", "program": "dft", "energy_above_hull_meV_per_atom": 37, "magnetic_order": "none"}, "notes_on_the_results": {"notes": ["The plasma frequency is 1.02 eV along b, 0.96 at 12° from [10−1] and 0.69 at 4° from [101], with a root mean square of 0.90. On their own k-mesh, these sums have 0.12 states per eV and atom at the Fermi level.", "The resistivity times λ is 92.2 × 10⁻¹⁶ Ω m² along b, 134 at 14° from [10−1] and 203 at 7° from [101], with a harmonic mean of 129.", "In this method it has few carriers, whose number rests on a slight overlap of the bands, so these figures are only rough."]}, "run_times": {"this_property": ["r²SCAN single point with band energies, 8 runs (11 atoms, 280 k-points): from 20 s (bands at 130 k-points) to 58 s (bands at 1,225 k-points) on 16 vCPUs (AMD EPYC), summing to 5.2 min.", "BoltzTraP2, band interpolation and Boltzmann transport, 4 runs (11 atoms, 4 bands): from 3 s (130 irreducible k-points) to 28 s (2,450 irreducible k-points) on 4 vCPUs (AMD EPYC), summing to 41 s.", "Together these used 86 vCPU-minutes."]}}